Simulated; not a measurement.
{"formula": "Hf3TaC2As2", "space_group": "P3m1", "property": "optical response and colour of a metal", "method": {"name": "r²SCAN", "program": "dft", "known_error": "In our tests on 21 metals, its reflectance near 633 nm missed the measured one by 4 percentage points in the median, but by 19 to 28 in copper, TiN and AuAl₂, and in an earlier test by 38 in VN."}, "notes": ["The spectrum is that of independent particles, without local fields or spin–orbit coupling. The free electrons' damping isn't calculated, but taken as 0.1 eV. The transitions between bands are smeared by 0.1 eV, and their lifetimes, which would smooth peaks and dips, are left out.", "A reflectance is a flat surface's at normal incidence, and the colour is that of its mirror reflection in daylight. They and ε are means over polarisations. The film is free-standing and has that mean ε, and the sunlight is AM1.5G. The sphere is far smaller than the wavelength, and a value for a range is a mean over photon energy. The dip is the lowest clear local minimum from 390 to 750 nm, and its place is only rough.", "The lowest plasmon is taken as the first energy at which ε₁ rises through zero with an ε₂ under 2, or under 5 if that zero is sharp. The strongest peak of energy loss can lie far higher. Over 8 eV ε₁ often grazes zero, so the plasmon can be many eV wide, and another zero could have counted. Its energy hasn't been tested against measurement."], "structure": {"cell": {"a": 3.399, "c": 12.257}, "sites": [["Hf", "1a", 0, 0, 0], ["Hf", "1a", 0, 0, 0.3056], ["Hf", "1b", "1/3", "2/3", 0.5068], ["Ta", "1b", "1/3", "2/3", 0.8079], ["C", "1c", "2/3", "1/3", 0.4063], ["C", "1c", "2/3", "1/3", 0.9001], ["As", "1a", 0, 0, 0.6629], ["As", "1b", "1/3", "2/3", 0.1527]], "relaxed_in": "r²SCAN", "starting_structure": "a calculated one from the Open Quantum Materials Database"}, "values": {"unscreened_plasma_energy_of_free_electrons_eV": 3.63, "least_unscreened_plasma_energy_over_polarisations_eV": 2.86, "polarisation_of_plasmon_and_onset": "across c", "lowest_plasmon_eV": 20.52, "interband_onset_eV": null, "reflectance_percent": {"450 nm": 38, "550 nm": 45, "633 nm": 50, "650 nm": 51}, "permittivity_at_633_nm": {"ε1": 2.8, "ε2": 18}, "dip_in_reflectance": {"wavelength_nm": 460, "reflectance_percent": 38}, "interband_ε2": {"0.5 eV": 42, "0.75 eV": 23, "1 eV": 20, "1.25 eV": 22, "1.5 eV": 21, "2 eV": 17, "3 eV": 12, "5 eV": 10}, "colour_CIELAB": {"L*": 73, "a*": 3, "b*": 8, "C*": 8}, "sunlight_absorbed_by_an_opaque_piece_percent": 49, "daylight_through_a_10_nm_film_percent": 31, "width_of_hyperbolic_range_eV": 0.0, "absorption_of_a_small_sphere_in_water_um2_per_um3": {"400 to 700 nm": 15, "700 to 1350 nm": 5.6}, "mean_interband_ε2_from_800_to_2500_nm": 24}, "ground_state": {"method": "r²SCAN", "program": "dft", "energy_above_hull_meV_per_atom": 31, "magnetic_order": "none"}, "notes_on_the_results": {"notes": ["The free electrons' plasma energy is 3.63 eV (4.0 across c and 2.9 along c). The plasmon is given for light polarised across c, where the crystal conducts best. That polarisation's ε₁ first rises through zero at 1.06 eV, but with an ε₂ of 23 that is too damped to count as a plasmon. The lowest zero that is sharp, or has little loss, is the plasmon at 20.52 eV.", "Up to 8 eV, the mean ε₂ of the transitions between bands has a local peak of 16 at 3.8 eV. For light polarised across c, the ε₂ of the transitions between bands is already over 1 at 0.3 eV, the lowest energy that is looked at, so no onset is given. A clear window, in which it stays under 1 just above the plasmon, is looked for only where the plasmon lies under 5 eV.", "The absorption of a small sphere of it in water has no strong, clear peak between 0.5 and 5 eV, but rises to 46 μm² per μm³ by 5 eV. The sphere's plasmon needs ε₁ near −3.5 and a small ε₂.", "From 4.79 eV to 5.45 eV, ε₁ is negative for one polarisation and positive for another, and that is the widest of several such stretches. But to count as hyperbolic it has to be larger in size than ε₂ in both, and no such range is 0.05 eV wide. Within that stretch it comes nearest at 4.96 eV, where ε is 0.87 + 10i across c and −0.88 + 11i along c."]}, "run_times": {"this_property": ["r²SCAN single point with independent-particle optics (8 atoms, 676 k-points, 123 bands, k·p interpolation between the k-points): 91 s on 4 vCPUs (AMD EPYC)."]}}